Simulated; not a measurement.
{"formula": "ZrO2", "space_group": "P2_1/c", "property": "point defect", "of": {"defect": "interstitial H"}, "method": {"name": "r²SCAN supercell at one k-point, searched from several starting structures in PBEsol, corrected for its size, and set against HSE06's band edges, with the energies of the states that are stable or nearly so from a larger supercell of 144 atoms", "program": "VASP 6.6.1, with our DFT code for the band edges and the permittivity, and pydefect 0.10.1 for the correction", "known_error": "Hydrogen's levels were 0.07 eV from measured ones on average in eight semiconductors, though in wide gaps it came out deep where a shallow state is also seen; formation energies were 0.5 eV off for Schottky and Frenkel pairs, nearly all in halides, and a like calculation of neutral oxygen vacancies was 0.8 eV off; those tests had no larger supercell."}, "notes": ["Charges from +1 to −1 were calculated, in a supercell of 72 atoms whose images lie 9.6 Å apart. There, at one mean-value k-point, away from Γ, VASP relaxed 19 defect structures with PBEsol, and then, with r²SCAN, the best at each charge that the defect held. A relaxation stops, often at its first step in the second functional, once it is predicted to gain under 4 meV more in the first or 8 meV in the second, and that gain is counted. One that runs out of steps may have up to 50 meV left. The size correction (after Kumagai and Oba) uses a static permittivity of 17 to 23 by axis.", "Only its likeliest places were calculated, so a lower one may have been missed. Only the nearest neighbours are listed, so longer bonds may be left out. HSE06 often makes so wide a gap too narrow, by a few tenths of an eV or, in the widest, by over 2 eV, so levels may lie further from one edge or both than is given, and one just inside the true gap may be missed. The edges' error also passes into the formation energies of charged states, and of those with a shallow or localised carrier.", "The remaining notes are on the crystal's structure and ground state.", "The gap in r²SCAN is typically 20 to 30% too narrow, by our tests."], "caution": "Some of these results are doubtful; see the notes after them.", "structure": {"cell": {"a": 5.154, "b": 5.225, "c": 5.332, "beta": 99.41}, "sites": [["Zr", "4e", 0.2239, 0.0422, 0.2903], ["O", "4e", 0.0503, 0.7427, 0.5222], ["O", "4e", 0.4313, 0.1674, 0.6551]], "relaxed_in": "r²SCAN", "starting_structure": "a measured one from the Crystallography Open Database"}, "values": {"host_band_gap_eV": 5.21, "stable_charges": [1, -1], "transition_levels": [{"charges": "+1/-1", "above_valence_band_eV": 3.91, "below_conduction_band_eV": 1.3}], "formation_energy_with_fermi_level_at_valence_band_top_eV": {"+1": -1.91, "-1": 5.9}, "formation_energy_with_fermi_level_in_mid_gap_eV": 0.69, "growth_for_these_energies": {"favours_the_defect": "most", "chemical_potentials_from_elements_at_0_K_eV": {"H": -0.71}, "in_equilibrium_with": ["H₂ gas at 1000 K and 1 bar"]}}, "ground_state": {"method": "r²SCAN", "program": "our DFT code", "energy_above_hull_meV_per_atom": 0, "magnetic_order": "none"}, "notes_on_the_results": {"notes": ["Aligned by the mean electrostatic potential, HSE06's valence-band top lies 0.70 eV below r²SCAN's, and its conduction-band bottom 0.36 eV above r²SCAN's, whose gap is 4.15 eV with the supercell's settings. Unless it is said below, a deep level stays put while those edges move, so its depth changes by that edge's shift.", "With r²SCAN, VASP also relaxed the states that are stable or nearly so in a larger supercell, of 144 atoms whose images lie 12.5 Å apart, and corrected them likewise. That changed their energies by 0.00 eV at +1 and 0.00 eV at −1. The results include those changes, while the structures and any other state's energy are the first cell's. Counting from the valence-band top, the first cell alone gave (+1/−1) at 3.91 eV.", "The level (+1/−1) takes more than one electron at once (negative U), and there the charge 0 lies 0.84 eV higher with its electron self-trapped (and its self-interaction taken out).", "At a charge of +1, it has 1 O at 0.99 Å. At a charge of −1, it has 3 Zr at 2.01 to 2.27 Å and 4 O at 2.13 to 2.33 Å.", "These further numbers aren't settled. The distortion that traps the electron costs 0.69 eV, so that its light would peak at 4.07 eV.", "With the Fermi level at the valence-band top, the formation energy is 2.84 eV at a charge of 0. By these runs that charge is never stable.", "H₂ is taken as no richer than at 1000 K and 1 bar, and all else is at 0 K. Steam and hydrogen's other gaseous compounds are counted only as solids at 0 K, so in a crystal that hydrogen reduces easily the true formation energy is higher. With the Fermi level less than 1.91 eV above the valence-band top its energy is below zero, so it would form until it had pushed the Fermi level back."]}, "run_times": {"this_property": ["Our DFT code, r²SCAN single point (12 atoms, 72 k-points): 8 s on 4 vCPUs (AMD EPYC).", "Our DFT code, HSE06 single point with band energies (12 atoms, 40 k-points, bands at 5 k-points): 29 s on 16 vCPUs (AMD EPYC).", "Our DFT code, r²SCAN single point with band energies (12 atoms, 126 k-points, bands at 4 k-points): 7 s on 4 vCPUs (AMD EPYC).", "Our DFT code, r²SCAN DFPT Γ-point phonons, permittivity and Born charges with their ground state (12 atoms, 72 k-points, further k-points of its own for the field's response): 28 s on 16 vCPUs (Intel Xeon).", "pydefect, finite-size charge corrections, 28 runs: 2 to 3 s each on 4 vCPUs, summing to 64 s.", "Its runs, timed or not, include those on the perfect crystal, and any on an element, but not those behind its hull of competing phases."]}}